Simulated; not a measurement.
{"formula": "Hf2ZrTaN", "space_group": "P4/mmm", "property": "orbital make-up of the electronic states", "method": {"name": "r²SCAN, with Löwdin's projections of the states", "program": "our DFT code", "known_error": "In our tests on 61 crystals, our DFT code and VASP agreed within 0.05 eV on a centre and 1 point on a share nine times in ten, but another choice of orbitals often changes a share by 10 to 60% of itself, and typically moves a centre by 0.1 eV, or by 0.3 for an early metal's d and 0.7 for a metal's p."}, "notes": ["Our DFT code projects the states on free atoms' orbitals, made orthogonal by Löwdin's method, and our own script averages over energy, so counts and shares are approximate.", "A shell's centre is the mean energy of the middle 80% of its filled states, over all its element's atoms, and its marks are the means around their 10% and 90% points. Its count includes its share of the bonds, so a formally empty shell has one too.", "What a shell has below the lowest energy that is counted, as in the 2s bands of N, O and F, is left out, so its count can be short.", "Energies are from the Fermi level, and states are counted down to −12 eV. A shell may have gaps between its marks, so its centre is a mean and needn't be a level. Weight in a distant band can pull a mark far out, and the centre too.", "Densities of states are of both spins, and are converged to about 5%, except beside narrow peaks and in dips. Those at the Fermi level are averaged over about 0.1 eV, so beside a steep edge they take in its tail.", "The rest of the states lies in shells that aren't named, such as most elements' outer s, or in no orbital, as between the atoms. Most metals' empty p shells aren't projected on, so their neighbours' counts and shares take in part of that weight.", "These states are calculated without spin–orbit coupling, which would split Hf 5d and Ta 5d."], "values": {"filled_shells": {"Hf 5d": {"electrons_per_atom": 2.8, "centre_eV": -2.12, "lower_mark_eV": -5.2, "upper_mark_eV": -0.5}, "Zr 4d": {"electrons_per_atom": 2.9, "centre_eV": -1.98, "lower_mark_eV": -5.1, "upper_mark_eV": -0.5}, "Ta 5d": {"electrons_per_atom": 3.9, "centre_eV": -1.26, "lower_mark_eV": -2.7, "upper_mark_eV": -0.3}, "N 2p": {"electrons_per_atom": 4.1, "centre_eV": -4.93, "lower_mark_eV": -6.4, "upper_mark_eV": -3.0}}, "states_at_the_fermi_level_per_eV_per_atom": 0.53, "mean_states_per_eV_per_atom_in_ranges_from_the_fermi_level": {"−1.5 to 0 eV": 0.92, "−0.3 to 0 eV": 0.63, "0 to 0.3 eV": 0.49, "0 to 1.5 eV": 0.65}, "shares_at_the_fermi_level_percent": {"Ta 5d": 33, "Hf 5d": 31, "Zr 4d": 16, "N 2p": 1, "the rest": 19}, "states_at_the_fermi_level_per_eV_per_atom_of_its_element": {"Hf 5d": 0.41, "Zr 4d": 0.43, "Ta 5d": 0.86, "N 2p": 0.027}}, "structure": {"cell": {"a": 4.421, "c": 4.532}, "sites": [["Hf", "2e", 0, 0.5, 0.5], ["Zr", "1a", 0, 0, 0], ["Ta", "1c", 0.5, 0.5, 0], ["N", "1b", 0, 0, 0.5]], "relaxed_in": "r²SCAN", "starting_structure": "a calculated one from the Alexandria database"}, "ground_state": {"method": "r²SCAN", "program": "our DFT code", "energy_above_hull_meV_per_atom": 89, "magnetic_order": "none"}, "notes_on_the_results": {"notes": ["Within 1.5 eV of the Fermi level the density of states, per eV and atom and averaged over about 0.1 eV, is highest (1.15) at −0.80 eV. It stays above half of that from −2.28 to −0.08 eV, which reaches beyond those 1.5 eV. Within 1.5 eV of the Fermi level it is lowest (0.38) at +0.55 eV."]}, "run_times": {"this_property": ["Our DFT code, r²SCAN single point with density of states (5 atoms, 8×8×8 k-mesh, 15×15×15 k-mesh for the density of states): 45 s on 4 vCPUs (Intel Xeon)."]}}